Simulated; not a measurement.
{"formula": "LaPtSi", "space_group": "I4_1md", "property": "relaxed structure and formation energy", "method": {"name": "r²SCAN", "program": "dft", "known_error": "On alloys and other crystals with few anions or none in our tests, it missed measured formation enthalpies by 0.05 eV per atom and volumes by 1.5% on average. Its competing phases and elements may have used one too. Put on one zero, their energies agreed within 0.13 meV per atom in nine of ten, but about one magnetic run in fifty ended in another state."}, "notes": ["A learned potential took the relaxation's first steps, and DFT finished it. No distortion of lower symmetry was looked for, except any that an order of spins or orbitals brings, so the crystal may be unstable against one.", "The values with spin–orbit coupling rest on a further run, with no atom moved. All the others leave it out.", "The hull is built from a list of measured and predicted phases of these elements, in the same method. Most of those were relaxed by a learned potential and then loosely by DFT, which in a few left the potential's cell as it was.", "In our tests the cohesive energies of 22 transition metals missed by 0.4 eV per atom on average, and a compound carries its elements' errors in proportion.", "The states at the Fermi level are averaged over about 0.1 eV.", "The formation energy is relative to double hcp La, fcc Pt and diamond Si.", "The relaxed crystal is itself among the listed phases, one from the Materials Project."], "values": {"formation_energy_eV_per_atom": -1.249, "energy_above_hull_meV_per_atom": 0, "cohesive_energy_eV_per_atom": 6.01, "band_gap_eV": 0.0, "states_at_fermi_level_per_eV_per_atom": 0.63, "unenhanced_sommerfeld_coefficient_mJ_per_K2_per_mol_of_atoms": 1.48, "density_g_per_cm3": 9.02, "volume_Å3_per_atom": 22.23, "magnetic_order": "none", "formation_energy_with_spin_orbit_eV_per_atom": -1.241, "band_gap_with_spin_orbit_eV": 0.0, "states_at_fermi_level_with_spin_orbit_per_eV_per_atom": 0.61, "dimensions_of_bonding": 3, "is_polar": true, "nearest_neighbours_Å": {"Pt–Si": 2.45, "La–Pt": 3.19}, "neighbours": {"La": "6 Pt (2 at 3.19 and 4 at 3.28 Å) and 6 Si (4 at 3.24 and 2 at 3.27 Å)", "Pt": "3 Si at 2.45 Å and 6 La (2 at 3.19 and 4 at 3.28 Å)", "Si": "3 Pt at 2.45 Å and 6 La (4 at 3.24 and 2 at 3.27 Å)"}, "lowest_mixture_of_other_formulas": [{"formula": "La3Pt4Si4", "space_group": "Immm", "share_of_atoms": 0.458, "formation_energy_eV_per_atom": -1.2, "structure_is_by_analogy": true}, {"formula": "La3Pt2Si4", "space_group": "C2/m", "share_of_atoms": 0.375, "formation_energy_eV_per_atom": -1.132, "structure_is_from": "Alexandria"}, {"formula": "LaPt", "space_group": "Cmcm", "share_of_atoms": 0.167, "formation_energy_eV_per_atom": -1.273, "structure_is_from": "the Materials Project"}], "energy_above_that_mixture_meV_per_atom": -62}, "measured": ["Measured: band gap 0 eV (tI12, a metal, no gap)."], "structure": {"cell": {"a": 4.274, "c": 14.598}, "sites": [["La", "4a", 0, 0, 0], ["Pt", "4a", 0, 0, 0.4124], ["Si", "4a", 0, 0, 0.5804]], "relaxed_in": "r²SCAN", "before_relaxation": {"source": "a calculated one from the Materials Project", "space_group": "I4_1md", "cell": {"a": 4.27, "c": 14.611}, "sites": [["La", "4a", 0, 0, 0], ["Pt", "4a", 0, 0, 0.4126], ["Si", "4a", 0, 0, 0.5803]]}}, "notes_on_the_results": {"notes": ["Learned potentials relaxed some other structures of this formula and put them higher, and DFT didn't calculate them. The nearest is in space group Pnma, and is estimated to lie about 80 meV per atom higher.", "No lower state came from starting with parallel or opposed spins."]}, "run_times": {"relaxation_and_ground_state": ["r²SCAN single point, 8 runs (6 atoms): from 8 s (243 k-points, light settings) to 26 s (243 k-points, spin-polarised, light settings) on 4 vCPUs (AMD EPYC), summing to 1.7 min.", "r²SCAN single point, 2 runs (spin-polarised, light settings): 22 s (12 atoms, 128 k-points) and 31 s (24 atoms, 64 k-points) on 16 vCPUs (AMD EPYC).", "r²SCAN relaxation (6 atoms, 288 k-points, 4 steps): 20 s on 4 vCPUs (AMD EPYC).", "r²SCAN single point with band energies (6 atoms, 400 k-points, bands at 172 k-points): 40 s on 4 vCPUs (AMD EPYC).", "r²SCAN single point with density of states (6 atoms, 147 k-points, 1,176-point k-mesh for the density of states): 22 s on 4 vCPUs (AMD EPYC).", "r²SCAN+SOC single point with density of states (6 atoms, 147 k-points, 1,176-point k-mesh for the density of states): 22 s on 16 vCPUs (AMD EPYC).", "Together these used 32 vCPU-minutes."]}}